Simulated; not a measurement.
{"series": "On the fivefold site of the (01-12) face of a trifluoride of corner-sharing octahedra, a metal atom takes 3 NMe₂ in exchange for the surface's halide", "what_changes": "the compound", "about": "These values are gathered from the members' own records, and the series may have further members that aren't given here. A pair of members is compared in the methods that have both. The methods disagree on it if two put it in opposite orders, each by more than any stated margin, and it's otherwise too close to tell if one is within that margin. Signs are counted likewise. A percentage is null where the mean size is within the margin. Agreement between methods doesn't show that they're right.", "quantities": [{"quantity": "the energy to take up the last ligand from its acid, in eV", "methods_and_checks": ["A model of a step in thermal atomic layer etching. Materials and reagents are varied systematically, so this pair needn't be a known or workable etch. Each value is the energy of its equation's right side less the left, so a large positive one is a very unfavourable step. What isn't in square brackets is a gas. Each gas is the one written molecule, though some would condense or form dimers, as those of Al and Ga do strongly. Plane-wave PAW DFT, with no zero-point terms. Learned potentials proposed the structures, r²SCAN+rVV10 converged them, and any other method is a single point on those. RPBE has no dispersion term, so can put a state that dispersion binds, as it does a large adsorbed molecule, far too high. This sort missed our check against the temperatures at which chlorosilanes and TiCl₄ begin to etch fluoride powders, which tests only an order. Over 17 cases, the energy of an atom's whole removal from one flat face in r²SCAN+rVV10 put 28 of 38 like pairs (74%) in the measured order, where the mark was 75% and chance gives 50%. Those cases rest on seven slabs, and no other ligand or sort of surface was tested. With two or more ligands on the atom, one search alone can miss a far lower form. "], "members": [{"member": "AlF₃", "note": "[Al with 2 NMe₂] + HNMe₂ → [Al with 3 NMe₂] + HF. With 3 NMe₂, the Al atom has moved 3.5 Å from its site, and is already partly removed. NMe₂ is dimethylamide. By a learned potential, the surface with 2 NMe₂ on its Al atom and 2 F fewer is metastable by about 2.0 eV.", "r²SCAN+rVV10": 1.57, "HSE06-D3(BJ)": 1.25, "rev-vdW-DF2": 1.28, "ωB97M-V": 1.45}, {"member": "GaF₃", "note": "[Ga with 2 NMe₂] + HNMe₂ → [Ga with 3 NMe₂] + HF. With 2 NMe₂, the Ga atom has moved 3.9 Å from its site, and is already partly removed. With 3 NMe₂, the Ga atom has moved 3.8 Å from its site, and is already partly removed. NMe₂ is dimethylamide. By a learned potential, the surface with 2 NMe₂ on its Ga atom and 2 F fewer is metastable by about 2.4 eV.", "r²SCAN+rVV10": 0.33, "HSE06-D3(BJ)": 0.3, "rev-vdW-DF2": 0.28, "RPBE": 1.11, "ωB97M-V": 0.23}]}, {"quantity": "the energy for the atom to leave with its ligands, in eV", "methods_and_checks": ["A model of a step in thermal atomic layer etching. Materials and reagents are varied systematically, so this pair needn't be a known or workable etch. Each value is the energy of its equation's right side less the left, so a large positive one is a very unfavourable step. What isn't in square brackets is a gas. Each gas is the one written molecule, though some would condense or form dimers, as those of Al and Ga do strongly. Plane-wave PAW DFT, with no zero-point terms. Learned potentials proposed the structures, r²SCAN+rVV10 converged them, and any other method is a single point on those. RPBE has no dispersion term, so can put a state that dispersion binds, as it does a large adsorbed molecule, far too high. This sort missed our check against the temperatures at which chlorosilanes and TiCl₄ begin to etch fluoride powders, which tests only an order. Over 17 cases, the energy of an atom's whole removal from one flat face in r²SCAN+rVV10 put 28 of 38 like pairs (74%) in the measured order, where the mark was 75% and chance gives 50%. Those cases rest on seven slabs, and no other ligand or sort of surface was tested. With two or more ligands on the atom, one search alone can miss a far lower form. "], "members": [{"member": "AlF₃", "note": "[Al with 3 NMe₂] → [vacancy] + Al(NMe₂)₃. With 3 NMe₂, the Al atom has moved 3.5 Å from its site, and is already partly removed. By a learned potential, the surface with 3 NMe₂ on its Al atom and 3 F fewer is metastable by about 1.6 eV. In r²SCAN+rVV10 the vacancy can heal by 0.7 eV.", "r²SCAN+rVV10": 4.47, "HSE06-D3(BJ)": 4.13, "rev-vdW-DF2": 3.75, "RPBE": 1.22, "ωB97M-V": 4.46}, {"member": "GaF₃", "note": "[Ga with 3 NMe₂] → [vacancy] + Ga(NMe₂)₃. With 3 NMe₂, the Ga atom has moved 3.8 Å from its site, and is already partly removed. By a learned potential, the surface with 3 NMe₂ on its Ga atom and 3 F fewer is metastable by about 1.7 eV. In r²SCAN+rVV10 the vacancy can heal by 1.1 eV.", "r²SCAN+rVV10": 5.11, "HSE06-D3(BJ)": 4.58, "rev-vdW-DF2": 4.38, "RPBE": 1.44, "ωB97M-V": 5.09}], "agreement": {"margin": 0.03, "all methods but RPBE": {"on_each_member's_sign": {"agree": 2, "disagree": 0}, "on_each_pair's_order": {"agree": 1, "disagree": 0}}, "all methods": {"on_each_member's_sign": {"agree": 2, "disagree": 0}, "on_each_pair's_order": {"agree": 1, "disagree": 0}}, "HSE06-D3(BJ) against r²SCAN+rVV10": {"on_each_member's_sign": {"agree": 2, "disagree": 0}, "on_each_pair's_order": {"agree": 1, "disagree": 0}, "mean_difference": -0.435, "mean_absolute_difference_as_percent_of_the_mean_size": 9.1, "mean_absolute_difference_in_changes_between_members_as_percent_of_their_mean_size": 29.7}, "rev-vdW-DF2 against r²SCAN+rVV10": {"on_each_member's_sign": {"agree": 2, "disagree": 0}, "on_each_pair's_order": {"agree": 1, "disagree": 0}, "mean_difference": -0.725, "mean_absolute_difference_as_percent_of_the_mean_size": 15.1, "mean_absolute_difference_in_changes_between_members_as_percent_of_their_mean_size": 1.6}, "ωB97M-V against r²SCAN+rVV10": {"on_each_member's_sign": {"agree": 2, "disagree": 0}, "on_each_pair's_order": {"agree": 1, "disagree": 0}, "mean_difference": -0.015, "mean_absolute_difference_as_percent_of_the_mean_size": 0.3, "mean_absolute_difference_in_changes_between_members_as_percent_of_their_mean_size": 1.6}, "RPBE against r²SCAN+rVV10": {"on_each_member's_sign": {"agree": 2, "disagree": 0}, "on_each_pair's_order": {"agree": 1, "disagree": 0}, "mean_difference": -3.46, "mean_absolute_difference_as_percent_of_the_mean_size": 72.2, "mean_absolute_difference_in_changes_between_members_as_percent_of_their_mean_size": 65.6}}}, {"quantity": "the energy of the whole removal from this site, in eV", "methods_and_checks": ["A model of a step in thermal atomic layer etching. Materials and reagents are varied systematically, so this pair needn't be a known or workable etch. Each value is the energy of its equation's right side less the left, so a large positive one is a very unfavourable step. What isn't in square brackets is a gas. Each gas is the one written molecule, though some would condense or form dimers, as those of Al and Ga do strongly. Plane-wave PAW DFT, with no zero-point terms. Learned potentials proposed the structures, r²SCAN+rVV10 converged them, and any other method is a single point on those. RPBE has no dispersion term, so can put a state that dispersion binds, as it does a large adsorbed molecule, far too high. This sort missed our check against the temperatures at which chlorosilanes and TiCl₄ begin to etch fluoride powders, which tests only an order. Over 17 cases, the energy of an atom's whole removal from one flat face in r²SCAN+rVV10 put 28 of 38 like pairs (74%) in the measured order, where the mark was 75% and chance gives 50%. Those cases rest on seven slabs, and no other ligand or sort of surface was tested. With two or more ligands on the atom, one search alone can miss a far lower form. "], "members": [{"member": "AlF₃", "note": "[surface] + 3 HNMe₂ → [vacancy] + Al(NMe₂)₃ + 3 HF. In r²SCAN+rVV10 the vacancy can heal by 0.7 eV.", "r²SCAN+rVV10": 8.87, "HSE06-D3(BJ)": 8.21, "rev-vdW-DF2": 7.78, "RPBE": 6.63, "ωB97M-V": 8.54}, {"member": "GaF₃", "note": "[surface] + 3 HNMe₂ → [vacancy] + Ga(NMe₂)₃ + 3 HF. In r²SCAN+rVV10 the vacancy can heal by 1.1 eV.", "r²SCAN+rVV10": 6.27, "HSE06-D3(BJ)": 5.59, "rev-vdW-DF2": 5.11, "RPBE": 4.17, "ωB97M-V": 5.96}], "agreement": {"margin": 0.03, "all methods but RPBE": {"on_each_member's_sign": {"agree": 2, "disagree": 0}, "on_each_pair's_order": {"agree": 1, "disagree": 0}}, "all methods": {"on_each_member's_sign": {"agree": 2, "disagree": 0}, "on_each_pair's_order": {"agree": 1, "disagree": 0}}, "HSE06-D3(BJ) against r²SCAN+rVV10": {"on_each_member's_sign": {"agree": 2, "disagree": 0}, "on_each_pair's_order": {"agree": 1, "disagree": 0}, "mean_difference": -0.67, "mean_absolute_difference_as_percent_of_the_mean_size": 8.9, "mean_absolute_difference_in_changes_between_members_as_percent_of_their_mean_size": 0.8}, "rev-vdW-DF2 against r²SCAN+rVV10": {"on_each_member's_sign": {"agree": 2, "disagree": 0}, "on_each_pair's_order": {"agree": 1, "disagree": 0}, "mean_difference": -1.12, "mean_absolute_difference_as_percent_of_the_mean_size": 14.9, "mean_absolute_difference_in_changes_between_members_as_percent_of_their_mean_size": 2.7}, "ωB97M-V against r²SCAN+rVV10": {"on_each_member's_sign": {"agree": 2, "disagree": 0}, "on_each_pair's_order": {"agree": 1, "disagree": 0}, "mean_difference": -0.32, "mean_absolute_difference_as_percent_of_the_mean_size": 4.2, "mean_absolute_difference_in_changes_between_members_as_percent_of_their_mean_size": 0.8}, "RPBE against r²SCAN+rVV10": {"on_each_member's_sign": {"agree": 2, "disagree": 0}, "on_each_pair's_order": {"agree": 1, "disagree": 0}, "mean_difference": -2.17, "mean_absolute_difference_as_percent_of_the_mean_size": 28.7, "mean_absolute_difference_in_changes_between_members_as_percent_of_their_mean_size": 5.4}}}, {"quantity": "the energy of the whole removal from the bulk crystal, in eV", "methods_and_checks": ["A model of a step in thermal atomic layer etching. Materials and reagents are varied systematically, so this pair needn't be a known or workable etch. Each value is the energy of its equation's right side less the left, so a large positive one is a very unfavourable step. What isn't in square brackets is a gas. Each gas is the one written molecule, though some would condense or form dimers, as those of Al and Ga do strongly. Plane-wave PAW DFT, with no zero-point terms. Learned potentials proposed the structures, r²SCAN+rVV10 converged them, and any other method is a single point on those. RPBE has no dispersion term, so can put a state that dispersion binds, as it does a large adsorbed molecule, far too high. This sort missed our check against the temperatures at which chlorosilanes and TiCl₄ begin to etch fluoride powders, which tests only an order. Over 17 cases, the energy of an atom's whole removal from one flat face in r²SCAN+rVV10 put 28 of 38 like pairs (74%) in the measured order, where the mark was 75% and chance gives 50%. Those cases rest on seven slabs, and no other ligand or sort of surface was tested. With two or more ligands on the atom, one search alone can miss a far lower form. "], "members": [{"member": "AlF₃", "note": "[Al's share of the crystal] + 3 HNMe₂ → Al(NMe₂)₃ + 3 HF.", "r²SCAN+rVV10": 6.61, "HSE06-D3(BJ)": 6.12, "rev-vdW-DF2": 5.85, "RPBE": 5.2, "ωB97M-V": 6.34}, {"member": "GaF₃", "note": "[Ga's share of the crystal] + 3 HNMe₂ → Ga(NMe₂)₃ + 3 HF.", "r²SCAN+rVV10": 4.43, "HSE06-D3(BJ)": 3.89, "rev-vdW-DF2": 3.59, "RPBE": 3.03, "ωB97M-V": 4.17}], "agreement": {"margin": 0.03, "all methods but RPBE": {"on_each_member's_sign": {"agree": 2, "disagree": 0}, "on_each_pair's_order": {"agree": 1, "disagree": 0}}, "all methods": {"on_each_member's_sign": {"agree": 2, "disagree": 0}, "on_each_pair's_order": {"agree": 1, "disagree": 0}}, "HSE06-D3(BJ) against r²SCAN+rVV10": {"on_each_member's_sign": {"agree": 2, "disagree": 0}, "on_each_pair's_order": {"agree": 1, "disagree": 0}, "mean_difference": -0.515, "mean_absolute_difference_as_percent_of_the_mean_size": 9.3, "mean_absolute_difference_in_changes_between_members_as_percent_of_their_mean_size": 2.3}, "rev-vdW-DF2 against r²SCAN+rVV10": {"on_each_member's_sign": {"agree": 2, "disagree": 0}, "on_each_pair's_order": {"agree": 1, "disagree": 0}, "mean_difference": -0.8, "mean_absolute_difference_as_percent_of_the_mean_size": 14.5, "mean_absolute_difference_in_changes_between_members_as_percent_of_their_mean_size": 3.7}, "ωB97M-V against r²SCAN+rVV10": {"on_each_member's_sign": {"agree": 2, "disagree": 0}, "on_each_pair's_order": {"agree": 1, "disagree": 0}, "mean_difference": -0.265, "mean_absolute_difference_as_percent_of_the_mean_size": 4.8, "mean_absolute_difference_in_changes_between_members_as_percent_of_their_mean_size": 0.5}, "RPBE against r²SCAN+rVV10": {"on_each_member's_sign": {"agree": 2, "disagree": 0}, "on_each_pair's_order": {"agree": 1, "disagree": 0}, "mean_difference": -1.41, "mean_absolute_difference_as_percent_of_the_mean_size": 25.5, "mean_absolute_difference_in_changes_between_members_as_percent_of_their_mean_size": 0.5}}}, {"quantity": "the energy to take up the last ligand from another reagent, in eV", "methods_and_checks": ["A model of a step in thermal atomic layer etching. Materials and reagents are varied systematically, so this pair needn't be a known or workable etch. Each value is the energy of its equation's right side less the left, so a large positive one is a very unfavourable step. What isn't in square brackets is a gas. Each gas is the one written molecule, though some would condense or form dimers, as those of Al and Ga do strongly. Plane-wave PAW DFT, with no zero-point terms. Learned potentials proposed the structures, r²SCAN+rVV10 converged them, and any other method is a single point on those. RPBE has no dispersion term, so can put a state that dispersion binds, as it does a large adsorbed molecule, far too high. This sort missed our check against the temperatures at which chlorosilanes and TiCl₄ begin to etch fluoride powders, which tests only an order. Over 17 cases, the energy of an atom's whole removal from one flat face in r²SCAN+rVV10 put 28 of 38 like pairs (74%) in the measured order, where the mark was 75% and chance gives 50%. Those cases rest on seven slabs, and no other ligand or sort of surface was tested. With two or more ligands on the atom, one search alone can miss a far lower form. "], "members": [{"member": "AlF₃", "note": "[Al with 2 NMe₂] + Ga(NMe₂)₃ → [Al with 3 NMe₂] + GaF(NMe₂)₂. With 3 NMe₂, the Al atom has moved 3.5 Å from its site, and is already partly removed. By a learned potential, the surface with 2 NMe₂ on its Al atom and 2 F fewer is metastable by about 2.0 eV.", "r²SCAN+rVV10": 0.84, "HSE06-D3(BJ)": 0.57, "ωB97M-V": 0.75}, {"member": "GaF₃", "note": "[Ga with 2 NMe₂] + Ga(NMe₂)₃ → [Ga with 3 NMe₂] + GaF(NMe₂)₂. With 2 NMe₂, the Ga atom has moved 3.9 Å from its site, and is already partly removed. With 3 NMe₂, the Ga atom has moved 3.8 Å from its site, and is already partly removed. By a learned potential, the surface with 2 NMe₂ on its Ga atom and 2 F fewer is metastable by about 2.4 eV.", "r²SCAN+rVV10": -0.4, "HSE06-D3(BJ)": -0.39, "rev-vdW-DF2": -0.41, "RPBE": 0.2, "ωB97M-V": -0.47}]}, {"quantity": "the energy of the whole removal from this site by that reagent, in eV", "methods_and_checks": ["A model of a step in thermal atomic layer etching. Materials and reagents are varied systematically, so this pair needn't be a known or workable etch. Each value is the energy of its equation's right side less the left, so a large positive one is a very unfavourable step. What isn't in square brackets is a gas. Each gas is the one written molecule, though some would condense or form dimers, as those of Al and Ga do strongly. Plane-wave PAW DFT, with no zero-point terms. Learned potentials proposed the structures, r²SCAN+rVV10 converged them, and any other method is a single point on those. RPBE has no dispersion term, so can put a state that dispersion binds, as it does a large adsorbed molecule, far too high. This sort missed our check against the temperatures at which chlorosilanes and TiCl₄ begin to etch fluoride powders, which tests only an order. Over 17 cases, the energy of an atom's whole removal from one flat face in r²SCAN+rVV10 put 28 of 38 like pairs (74%) in the measured order, where the mark was 75% and chance gives 50%. Those cases rest on seven slabs, and no other ligand or sort of surface was tested. With two or more ligands on the atom, one search alone can miss a far lower form. "], "members": [{"member": "AlF₃", "note": "[surface] + 3 Ga(NMe₂)₃ → [vacancy] + Al(NMe₂)₃ + 3 GaF(NMe₂)₂. In r²SCAN+rVV10 the vacancy can heal by 0.7 eV.", "r²SCAN+rVV10": 6.67, "HSE06-D3(BJ)": 6.16, "rev-vdW-DF2": 5.7, "RPBE": 3.89, "ωB97M-V": 6.45}, {"member": "GaF₃", "note": "[surface] + 2 Ga(NMe₂)₃ → [vacancy] + 3 GaF(NMe₂)₂. In r²SCAN+rVV10 the vacancy can heal by 1.1 eV.", "r²SCAN+rVV10": 4.06, "HSE06-D3(BJ)": 3.54, "rev-vdW-DF2": 3.03, "RPBE": 1.44, "ωB97M-V": 3.87}], "agreement": {"margin": 0.03, "all methods but RPBE": {"on_each_member's_sign": {"agree": 2, "disagree": 0}, "on_each_pair's_order": {"agree": 1, "disagree": 0}}, "all methods": {"on_each_member's_sign": {"agree": 2, "disagree": 0}, "on_each_pair's_order": {"agree": 1, "disagree": 0}}, "HSE06-D3(BJ) against r²SCAN+rVV10": {"on_each_member's_sign": {"agree": 2, "disagree": 0}, "on_each_pair's_order": {"agree": 1, "disagree": 0}, "mean_difference": -0.515, "mean_absolute_difference_as_percent_of_the_mean_size": 9.6, "mean_absolute_difference_in_changes_between_members_as_percent_of_their_mean_size": 0.4}, "rev-vdW-DF2 against r²SCAN+rVV10": {"on_each_member's_sign": {"agree": 2, "disagree": 0}, "on_each_pair's_order": {"agree": 1, "disagree": 0}, "mean_difference": -1.0, "mean_absolute_difference_as_percent_of_the_mean_size": 18.6, "mean_absolute_difference_in_changes_between_members_as_percent_of_their_mean_size": 2.3}, "ωB97M-V against r²SCAN+rVV10": {"on_each_member's_sign": {"agree": 2, "disagree": 0}, "on_each_pair's_order": {"agree": 1, "disagree": 0}, "mean_difference": -0.205, "mean_absolute_difference_as_percent_of_the_mean_size": 3.8, "mean_absolute_difference_in_changes_between_members_as_percent_of_their_mean_size": 1.1}, "RPBE against r²SCAN+rVV10": {"on_each_member's_sign": {"agree": 2, "disagree": 0}, "on_each_pair's_order": {"agree": 1, "disagree": 0}, "mean_difference": -2.7, "mean_absolute_difference_as_percent_of_the_mean_size": 50.3, "mean_absolute_difference_in_changes_between_members_as_percent_of_their_mean_size": 6.1}}}]}